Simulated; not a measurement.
{"formula": "CsRe3O6F10", "space_group": "P-1", "property": "refractive index and optical absorption", "method": {"name": "r²SCAN by independent particles, moved to HSE06's gap, without excitons, local fields, phonons or spin–orbit coupling", "program": "dft", "known_error": "In our tests on 54 crystals with direct gaps over 1.2 eV, it missed the refractive index measured below the gap by 3% on average, while Abbe numbers were about a quarter too high, and absorption near the edge was often only half the measured."}, "notes": ["If p, d or f levels of Re form a band edge, spin–orbit coupling mixes them, which can brighten a weak or forbidden transition, though not one that parity forbids, and can shrink the spread between polarisations.", "The onsets share the error of HSE06's gap. In our tests on 35 oxides of early transition metals to which it gave over 4 eV, HSE06's gap was always wider than the measured one, mostly an edge of absorption, by 1.0 eV on average.", "Coordinates of k are in the reciprocal axes of the conventional cell.", "The remaining notes are on the crystal's structure and ground state.", "The gap of a halide in r²SCAN is typically 25 to 35% too narrow, by our tests.", "With spin–orbit coupling a gap in r²SCAN is usually too narrow, so it needn't be nearer the real one than the gap without."], "caution": "Some of these results are doubtful; see the notes after them.", "values": {"refractive_index_at_long_wavelengths": 1.71, "electronic_permittivity": 2.93, "refractive_index_at_589_nm": 1.74, "refractive_index_at_589_nm_by_polarisation": {"at 15° from a": 1.63, "at 6° from c": 1.76, "at 22° from b": 1.83}, "birefringence_at_long_wavelengths": 0.178, "birefringence_at_589_nm": 0.196, "abbe_number": 32, "onset_of_direct_absorption_at_1_per_μm_eV": 5.27, "onset_above_band_gap_eV": 0.29, "onset_of_direct_absorption_at_10_per_μm_eV": 6.01, "direct_absorption_at_589_nm_per_μm": 0, "efficiency_of_an_ideal_solar_cell_0.5_μm_thick_by_direct_absorption_percent": 0.0}, "structure": {"cell": {"a": 7.232, "b": 9.898, "c": 10.39, "alpha": 114.92, "beta": 90.87, "gamma": 93.17}, "sites": [["Cs", "2i", 0.1884, 0.2106, 0.1201], ["Re", "2i", 0.2389, 0.4777, 0.6703], ["Re", "2i", 0.2605, 0.7216, 0.1175], ["Re", "2i", 0.2821, 0.8699, 0.6384], ["O", "2i", 0.2255, 0.4113, 0.4924], ["O", "2i", 0.2664, 0.8322, 0.2919], ["O", "2i", 0.2955, 0.3294, 0.6969], ["O", "2i", 0.3133, 0.5544, 0.1108], ["O", "2i", 0.355, 0.0186, 0.6111], ["O", "2i", 0.3843, 0.7276, 0.5108], ["F", "2i", -0.006, 0.3265, 0.9093], ["F", "2i", 0.013, 0.5348, 0.3023], ["F", "2i", 0.0517, 0.8301, 0.5449], ["F", "2i", 0.1358, 0.9668, 0.8023], ["F", "2i", 0.1693, 0.6865, 0.6914], ["F", "2i", 0.1957, 0.8701, 0.0525], ["F", "2i", 0.239, 0.6017, 0.8871], ["F", "2i", 0.4582, 0.8912, 0.7804], ["F", "2i", 0.4739, 0.5722, 0.6994], ["F", "2i", 0.5023, 0.2284, 0.9226]], "relaxed_in": "r²SCAN", "starting_structure": "a measured one from the Crystallography Open Database"}, "ground_state": {"method": "r²SCAN", "program": "dft", "energy_above_hull_meV_per_atom": 0, "magnetic_order": "none"}, "notes_on_the_results": {"notes": ["Every transition is moved up by 1.25 eV, which makes the least direct gap 4.98 eV, as in HSE06. That is also its band gap.", "The transition across r²SCAN's least direct gap, at the zone-boundary point k = (0, 0.5, −0.5), is forbidden or nearly so: its Kane energy 2|p|²/m is under 0.01 eV. The first transition at that point whose mean Kane energy is 1 eV or more lies 1.26 eV higher.", "Some polarisation reaches 1 per μm at 5.13 eV, and at 5.41 eV all of them do, a spread of 0.28 eV. The first polarisation lies at 23° from b and the last at 44° from a, 65° apart.", "Up to 12 eV, the mean ε₂, smoothed by 0.1 eV, has peaks of 6.4 at 6.6 eV, 4.1 at 7.5 eV and 5.0 at 11.9 eV.", "Spin–orbit coupling, which is left out, narrows the least direct gap by 0.10 eV, and may move the onsets by as much.", "The remaining notes are on the crystal's structure and ground state.", "The ground state's band edges weren't searched for again with spin–orbit coupling, so its gap with that may be too wide."]}, "run_times": {"this_property": ["HSE06 single point with band energies (40 atoms, 12 k-points, bands at 7 k-points): 42 s on 32 vCPUs (AMD EPYC).", "r²SCAN single point with independent-particle optics (40 atoms, 36 k-points, 325 bands, k·p interpolation between the k-points): 75 s on 16 vCPUs (AMD EPYC).", "r²SCAN single point with independent-particle optics (40 atoms, 36 k-points, 1 k-point for the optics, 105 empty bands): 44 s on 16 vCPUs (AMD EPYC).", "Together these used 54 vCPU-minutes."]}}